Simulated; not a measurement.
{"formula": "Y2Mg3Cu4", "space_group": "C2/m", "property": "Bader charges", "method": {"name": "r²SCAN, with Bader's analysis of the density", "program": "our DFT code", "known_error": "In our tests on over 100 crystals, our DFT code's and VASP's mean charges of an element differed by 0.01 e in the median, and by about 0.3 e at most, in perchlorates, where our DFT code's match a calculation with all the electrons."}, "notes": ["Sites are numbered by element in the order of the structure's list, and are given only where an element's atoms differ by 0.05 e or more.", "A Bader charge is not an oxidation state: in a salt it's usually smaller, and in an alloy it also counts how the atoms share the space.", "Our own script averages the atoms' charges, and gives any maximum of the density on a bond between two like atoms of a non-metal or metalloid to those atoms.", "Electrons between the atoms, as in an electride, count as an atom's unless the density has a maximum there."], "values": {"mean_charges_e": {"Y": 1.46, "Mg": 1.38, "Cu": -1.77}, "charges_of_unlike_sites_e": {"Mg1": 1.28, "Mg2": 1.43, "Cu1": -1.58, "Cu2": -1.95}, "mean_basin_volumes_Å3": {"Y": 17.8, "Mg": 8.1, "Cu": 28.1}}, "structure": {"cell": {"a": 14.992, "b": 4.362, "c": 5.352, "beta": 100.47}, "sites": [["Y", "4i", 0.334, 0, 0.9062], ["Mg", "2a", 0, 0, 0], ["Mg", "4i", 0.1079, 0, 0.5642], ["Cu", "4i", 0.2644, 0, 0.3802], ["Cu", "4i", 0.4979, 0, 0.281]], "relaxed_in": "r²SCAN", "starting_structure": "a calculated one from the Alexandria database"}, "ground_state": {"method": "r²SCAN", "program": "our DFT code", "energy_above_hull_meV_per_atom": 57, "magnetic_order": "none"}, "run_times": {"this_property": ["Our DFT code, r²SCAN single point with Bader charges (9 atoms, 588 k-points): 16 s on 16 vCPUs (AMD EPYC)."]}}